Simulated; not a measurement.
{"formula": "AgPuBr5", "space_group": "C2/c", "property": "band gap", "method": {"name": "HSE06, without phonons or spin–orbit coupling", "program": "dft", "known_error": "We have no test on such magnets, and in our tests on four magnetic dioxides of actinides HSE06 missed the measured gap by 0.3 eV on average."}, "notes": ["The least direct gap is taken within one spin.", "HSE06's band edges were sought on its k-mesh, at points where the ground state's bands lie at or near their edges, and where its own levels pointed to a narrower gap. So a place that symmetry doesn't fix is usually taken from those bands, and is only rough.", "Spin–orbit coupling, which is left out, splits a partly filled f shell, and may change this gap markedly.", "Coordinates of k are in the reciprocal axes of the conventional cell.", "The remaining notes are on the crystal's structure and ground state.", "A partly filled 5f shell has several states in r²SCAN, and a calculation can end in one that is up to 0.1 eV per atom above the lowest, with another gap and another ranking of the magnetic orders.", "r²SCAN puts the filled 5f levels of plutonium too high and the empty ones too low, so the real gap may be much wider than r²SCAN's, as it was by 1.5 to 2 eV in our tests of three dioxides.", "r²SCAN+rVV10 can choose the wrong magnetic order, or give one to a crystal that really has none."], "caution": "The crystal's structure or ground state is in some doubt; see the notes after the results.", "values": {"band_gap_eV": 1.27, "gap_type": "indirect, but nearly direct", "valence_top_at": "near k = (0, 0.62, 0)", "conduction_bottom_at": "zone-boundary point k = (1, 0, 0)", "least_direct_gap_eV": 1.3, "least_direct_gap_at": "near k = (0, 0.76, 0)", "band_gap_with_spin_orbit_eV": null}, "structure": {"cell": {"a": 10.609, "b": 8.957, "c": 10.717, "beta": 115.86}, "sites": [["Ag", "4e", 0, 0.0902, 0.25], ["Pu", "4c", 0.25, 0.25, 0], ["Br", "4e", 0, 0.7085, 0.25], ["Br", "8f", 0.1051, 0.3258, 0.1445], ["Br", "8f", 0.1857, 0.0465, 0.5057]], "relaxed_in": "r²SCAN+rVV10", "starting_structure": "a calculated one from the Alexandria database"}, "ground_state": {"method": "r²SCAN+rVV10", "program": "dft", "energy_above_hull_meV_per_atom": 62, "band_gap_eV": 0.45, "band_gap_with_spin_orbit_eV": 0.54, "magnetic_order": "ferromagnetic", "kind_of_order_is_decided_in_this_method": false}, "notes_on_the_results": {"notes": ["At their nearest, the two edges' k-points lie 0.27 Å⁻¹ apart.", "Both edges belong to the majority spin.", "HSE06 with spin–orbit coupling isn't set up here for magnets. The change that the coupling makes in r²SCAN+rVV10 would leave a gap of 1.36 eV, but what it does to this partly filled shell there needn't hold in HSE06.", "The remaining notes are on the crystal's structure and ground state.", "The crystal's relaxation moved far from the starting structure.", "The ground state's moments on plutonium are the spins alone, without the orbital moments that spin–orbit coupling brings. The real moments on plutonium, and their order, may be quite different, or they may vanish.", "The magnetic order is undecided, since the lowest states are too close to rank with confidence.", "The gap depends on the order: in r²SCAN+rVV10 and on the same k-points, another state, with opposed spins and no net moment, has a gap that is 0.07 eV wider."]}, "run_times": {"this_property": ["HSE06 single point with band energies, 2 runs (14 atoms, 18 k-points, bands at 6 k-points, spin-polarised): 12 to 16 min each on 16 vCPUs (Intel Xeon).", "PBEsol+U single point, 2 runs (14 atoms, 9 k-points, spin-polarised): 24 to 60 s each on 4 vCPUs (Intel Xeon).", "PBEsol+U search for the lowest filling of the orbitals (14 atoms, 9 k-points, spin-polarised, light settings): 2.2 min on 4 vCPUs (Intel Xeon).", "Together these used 7.8 vCPU-hours."]}}